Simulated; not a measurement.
{"material": "amorphous Ta₆₃Hf₃₇ oxide", "family": "amorphous high-κ oxides", "design": {"base": "Ta", "second": "Hf", "second_percent": 37, "third": null, "third_percent": 0, "fourth": null, "fourth_percent": 0, "nitrogen": 0}, "nominal_atomic_percent": {"Hf": 11.16, "O": 69.83, "Ta": 19.0}, "method": "One cell of this glass, which learned potentials quenched from the melt and DFT then relaxed. One cell's values scatter about the glass's. Springs kept the hot anions from pairing. So fast a quench leaves more disorder than a real glass has, and the composition may really crystallise or unmix. VASP then calculated the cells in r²SCAN+rVV10 at one k-point, without spin. A cell counts as relaxed if no force is over 0.15 eV/Å. A learned potential proposes how the ions follow a strain or a field, and directions in which it slides are pinned. That can leave one cell's modulus a fifth too high. The moduli are Voigt's averages, an upper bound. Neighbours are counted within 1.32 times the cation's usual distance to its three nearest anions, and their means are over the cations. The mean bond length averages each kind of bond's median. The formation energy is from the elements' crystals and molecules, whose runs had their own cutoff and k-meshes, with no correction. The electrons' responses are plain r²SCAN's. The spectrum is of independent electrons on a finer mesh, with the empty bands raised by HSE06's shift. Tauc's line is fitted where α is 30,000 to 200,000 per cm, and no gap is given where it ends well below the cells' lowest transitions. The index is at 633 nm, from ε∞ in a finite field, with that spectrum's dispersion.", "check_against_measurements": {"summary": "Against measurements on dense films and bulk glasses of oxides and oxynitrides, this method's mean error, and its root-mean-square error in a change, were: density 1% low and 5% (45 cases); Young's modulus 18% low and 21% (29 cases); index 1% high and 3% (34 cases); dielectric constant κ 3% low and 37% (76 cases); Tauc gap 13% low and 23% (31 cases, and 1 with no value). Over amorphous materials of all sorts, they were 1% high and 2% for 50 bond lengths, and 1% high and 13% for 53 coordination numbers. No formation energy or thermal conductivity was compared.", "properties": {"density": {"bar": "met", "least_change_taken_as_resolved": "12%"}, "Young's modulus": {"bar": "missed, with an error in a change of 21% (23% among films), against a bar of 11% and 64% for predicting no change", "least_change_taken_as_resolved": "26%"}, "refractive index": {"bar": "missed, with an error in a change of 4.1% among films, against a bar of 3.5% and 19% for predicting no change", "least_change_taken_as_resolved": "7%"}, "dielectric constant κ": {"bar": "missed, with an error in a change of 37% (45% among films), against a bar of 15% and 90% for predicting no change", "least_change_taken_as_resolved": "57%"}, "Tauc gap": {"bar": "missed, with an error in a change of 23%, against a bar of 9% and 39% for predicting no change", "least_change_taken_as_resolved": "26%"}, "mean bond length": {"bar": "missed, with an error in a change of 2.7% among films, against a bar of 2% and 22% for predicting no change", "least_change_taken_as_resolved": "4%"}, "mean coordination number": {"bar": "missed, with an error in a change of 13% (15% among films), against a bar of 10% and 69% for predicting no change", "least_change_taken_as_resolved": "17%"}}}, "atoms_in_the_cell": {"Hf": 11, "O": 67, "Ta": 18}, "density_g_per_cm3": 8.409, "youngs_modulus_gpa": 119.862, "mean_coordination": 6.069, "mean_bond_length_angstrom": 2.033, "formation_energy_ev_per_atom": -3.273, "static_dielectric_constant": 19.976, "refractive_index": 2.127, "tauc_gap_ev": 4.799, "bulk_modulus_gpa": 107.055, "shear_modulus_gpa": 45.631, "electronic_dielectric_constant": 4.355, "hse06_gap_between_levels_at_gamma_ev": 4.802, "failures": [], "structure_from_the_learned_potential": {"cubic_cell_side_angstrom": 10.802, "positions_angstrom": {"Hf": [[9.309, 6.371, 3.441], [4.422, 0.449, 2.487], [1.442, 9.935, 1.81], [6.461, 5.332, 1.508], [5.677, 8.217, 8.251], [2.571, 8.478, 9.032], [3.337, 7.363, 2.623], [9.077, 4.875, 9.8], [6.512, 7.943, 4.253], [7.583, 10.74, 2.846], [2.287, 2.891, 2.214]], "O": [[9.852, 7.185, 1.626], [5.866, 4.562, 3.216], [3.627, 0.081, 4.342], [6.15, 1.398, 3.307], [0.431, 1.98, 9.672], [10.173, 2.173, 4.383], [4.295, 3.583, 5.666], [6.415, 4.884, 6.094], [10.692, 5.435, 10.68], [10.66, 7.488, 4.698], [8.533, 8.752, 3.668], [10.021, 9.666, 6.459], [6.008, 1.4, 9.695], [7.829, 3.074, 4.167], [2.013, 6.527, 9.775], [4.7, 0.431, 6.779], [8.617, 0.214, 4.629], [9.738, 7.986, 10.013], [0.069, 10.37, 8.76], [4.808, 7.194, 3.89], [4.064, 2.583, 3.177], [2.628, 10.462, 9.258], [1.679, 3.282, 4.061], [8.663, 1.601, 1.969], [0.122, 2.852, 1.638], [3.04, 3.879, 0.419], [8.232, 9.623, 1.181], [6.331, 7.981, 6.275], [10.751, 0.063, 0.881], [3.486, 9.361, 2.037], [1.431, 8.721, 10.789], [8.0, 1.025, 7.32], [6.484, 2.132, 5.862], [2.271, 6.009, 1.328], [2.399, 6.081, 4.011], [8.433, 4.736, 2.186], [3.477, 6.069, 6.623], [1.312, 2.418, 6.936], [0.819, 5.201, 6.213], [6.108, 6.2, 8.118], [1.294, 7.948, 2.33], [1.839, 0.018, 6.727], [6.887, 8.527, 10.13], [7.729, 6.037, 10.702], [10.261, 4.709, 3.915], [8.794, 3.113, 10.445], [0.462, 10.189, 3.595], [5.567, 4.262, 0.061], [4.28, 7.545, 9.645], [6.012, 9.709, 3.554], [3.91, 4.723, 8.937], [8.593, 0.516, 10.097], [2.314, 0.944, 2.107], [1.009, 7.904, 7.723], [6.054, 10.752, 1.176], [8.509, 7.849, 7.662], [3.916, 8.823, 7.457], [6.315, 10.166, 8.484], [4.273, 1.676, 0.742], [9.573, 3.142, 6.505], [8.013, 6.488, 4.95], [8.774, 5.203, 7.856], [7.303, 7.126, 2.228], [5.472, 3.06, 8.103], [3.086, 2.132, 8.971], [4.681, 6.442, 1.235], [2.47, 8.485, 5.253]], "Ta": [[1.952, 6.651, 5.643], [0.786, 6.998, 0.598], [4.806, 4.692, 7.103], [0.541, 3.42, 5.583], [9.388, 3.193, 2.893], [6.127, 1.244, 7.636], [1.612, 1.064, 8.446], [6.949, 10.547, 10.358], [10.206, 8.782, 8.165], [7.634, 6.295, 6.868], [3.312, 10.094, 5.955], [9.961, 1.607, 0.213], [8.305, 7.853, 0.53], [4.499, 2.775, 10.102], [10.056, 9.321, 4.645], [5.598, 3.053, 4.259], [3.574, 5.683, 10.559], [8.479, 1.907, 5.642]]}}, "structure_relaxed_by_dft": {"cubic_cell_side_angstrom": 10.751, "positions_angstrom": {"Hf": [[9.426, 6.4, 3.509], [4.361, 0.481, 2.435], [1.404, 9.898, 1.917], [6.415, 5.296, 1.515], [5.611, 8.176, 8.18], [2.452, 8.626, 8.929], [3.232, 7.319, 2.728], [9.049, 4.832, 9.759], [6.488, 7.855, 4.186], [7.503, 10.696, 2.813], [2.298, 2.905, 2.119]], "O": [[9.712, 7.118, 1.614], [5.859, 4.587, 3.25], [3.581, 0.224, 4.303], [6.09, 1.39, 3.295], [0.455, 1.809, 9.61], [10.12, 2.138, 4.336], [4.237, 3.542, 5.66], [6.366, 4.829, 6.031], [10.651, 5.402, 10.653], [10.616, 7.511, 4.854], [8.544, 8.677, 3.65], [9.898, 9.756, 6.557], [5.938, 1.355, 9.641], [7.785, 3.06, 4.131], [1.874, 6.626, 9.664], [4.674, 0.408, 6.72], [8.553, 0.202, 4.604], [9.753, 7.918, 9.984], [0.423, 10.034, 8.812], [4.812, 7.044, 3.829], [4.048, 2.644, 3.101], [2.877, 10.527, 9.257], [1.683, 3.268, 3.976], [8.576, 1.605, 1.935], [0.105, 2.827, 1.59], [3.1, 3.962, 0.414], [8.136, 9.59, 1.149], [6.315, 7.91, 6.219], [10.622, 0.002, 0.994], [3.427, 9.302, 2.139], [1.536, 8.752, 0.094], [7.977, 1.05, 7.304], [6.453, 2.127, 5.835], [2.199, 6.076, 1.302], [2.278, 6.011, 4.023], [8.415, 4.76, 2.185], [3.45, 6.039, 6.623], [1.323, 2.292, 6.826], [0.864, 5.125, 6.206], [6.058, 6.164, 8.06], [1.111, 7.902, 2.395], [1.86, 10.605, 6.742], [6.814, 8.464, 10.048], [7.676, 5.99, 10.627], [10.237, 4.666, 3.94], [8.793, 3.052, 10.367], [0.517, 10.177, 3.764], [5.814, 3.982, 0.171], [4.165, 7.603, 9.587], [5.979, 9.644, 3.582], [4.009, 4.771, 8.987], [8.573, 0.444, 9.992], [2.258, 0.956, 2.095], [1.004, 7.772, 7.492], [5.984, 10.707, 1.175], [8.481, 7.767, 7.617], [3.865, 8.75, 7.364], [6.303, 10.098, 8.403], [4.132, 1.672, 0.707], [9.543, 3.166, 6.447], [7.994, 6.411, 4.88], [8.72, 5.157, 7.819], [7.179, 7.167, 2.149], [5.471, 3.06, 8.081], [3.076, 2.274, 8.857], [4.628, 6.37, 1.191], [2.63, 8.392, 4.997]], "Ta": [[1.901, 6.646, 5.683], [0.685, 7.068, 0.585], [4.775, 4.668, 7.084], [0.573, 3.369, 5.5], [9.324, 3.197, 2.851], [6.091, 1.234, 7.594], [1.736, 1.069, 8.388], [6.892, 10.478, 10.293], [10.187, 8.646, 8.095], [7.583, 6.225, 6.801], [3.329, 10.019, 5.837], [9.906, 1.54, 0.209], [8.191, 7.793, 0.541], [4.517, 2.84, 10.081], [9.956, 9.377, 4.727], [5.555, 3.058, 4.246], [3.443, 5.851, 10.46], [8.447, 1.917, 5.618]]}}, "run_times": ["melt and quench on the learned potential PET-MAD-S 1.6 (with VASP's single points, to correct its pressure), 5 runs (96 to 103 atoms): 3,017 to 7,471 s each on 4 vCPUs (AMD EPYC, Intel Xeon).", "r²SCAN+rVV10 relaxation in VASP, 6 runs (96 to 103 atoms): 338 to 2,321 s each on 16 vCPUs (AMD EPYC, Intel Xeon).", "r²SCAN response to a field in VASP, 4 runs (96 to 103 atoms): 864 to 2,999 s each on 16 vCPUs (AMD EPYC, Intel Xeon).", "r²SCAN+rVV10 force constants in VASP, 4 runs (96 to 103 atoms): 497 to 712 s each on 16 vCPUs (AMD EPYC, Intel Xeon).", "r²SCAN+rVV10 elastic constants in VASP, 6 runs (96 to 103 atoms): 759 to 1,683 s each on 16 vCPUs (AMD EPYC, Intel Xeon).", "HSE06 levels in VASP, 4 runs (96 to 103 atoms): 157 to 416 s each on 16 vCPUs (AMD EPYC, Intel Xeon).", "r²SCAN optical spectrum in VASP, 4 runs (96 to 103 atoms): 509 to 1,037 s each on 16 vCPUs (AMD EPYC, Intel Xeon).", "melt and quench on the learned potential PET-MAD-S 1.6 (103 atoms): 3,947 s on 4 vCPUs (Intel Xeon)."]}